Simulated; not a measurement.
{"formula": "Ti5TaIr6", "space_group": "Immm", "property": "electric field gradients and quadrupole couplings", "method": {"name": "r²SCAN", "program": "dft", "known_error": "These runs use's own PAW data, which differ from the ground state's."}, "notes": ["The gradients are for atoms at rest. Vzz is the tensor's principal value of largest size. A coupling is the size of eQVzz/h, for the isotope's tabulated quadrupole moment Q (Stone, IAEA, INDC(NDS)-0833, 2021). A site's number counts its element's sites in the structure's order.", "Spin–orbit coupling is left out, which can move the gradients at and beside Ta and Ir. In our tests it moved some heavy elements' by next to nothing, and Bi's in Bi₂Se₃ by over half."], "caution": "Some of these results are doubtful; see the notes after them.", "structure": {"cell": {"a": 4.191, "b": 7.008, "c": 12.238}, "sites": [["Ti", "2a", 0, 0, 0], ["Ti", "4i", 0, 0, 0.3533], ["Ti", "4j", 0.5, 0, 0.1843], ["Ta", "2d", 0.5, 0, 0.5], ["Ir", "4h", 0, 0.2835, 0.5], ["Ir", "8l", 0, 0.2293, 0.1676]], "relaxed_in": "r²SCAN", "starting_structure": "a calculated one from the Alexandria database"}, "values": {"sites": {"Ti1": {"Vzz_1e21_V_per_m2": -1.64, "asymmetry": 0.95, "isotope": "49Ti", "quadrupole_coupling_size_MHz": 9.78, "highest_NQR_line_MHz": 1.89}, "Ti2": {"Vzz_1e21_V_per_m2": -1.26, "asymmetry": 1.0, "isotope": "49Ti", "quadrupole_coupling_size_MHz": 7.51, "highest_NQR_line_MHz": 1.44}, "Ti3": {"Vzz_1e21_V_per_m2": 1.07, "asymmetry": 0.31, "isotope": "49Ti", "quadrupole_coupling_size_MHz": 6.39, "highest_NQR_line_MHz": 1.36}, "Ta": {"Vzz_1e21_V_per_m2": 8.04, "asymmetry": 0.26, "isotope": "181Ta", "quadrupole_coupling_size_MHz": 617, "highest_NQR_line_MHz": 131}, "Ir1": {"Vzz_1e21_V_per_m2": -9.26, "asymmetry": 0.14, "Vzz_axis": "along b", "isotope": "191Ir", "quadrupole_coupling_size_MHz": 183, "highest_NQR_line_MHz": 91.6}, "Ir2": {"Vzz_1e21_V_per_m2": 9.56, "asymmetry": 0.54, "Vzz_axis": "at 20° to its shortest bond (to Ti)", "isotope": "191Ir", "quadrupole_coupling_size_MHz": 189, "highest_NQR_line_MHz": 98.8}}}, "ground_state": {"method": "r²SCAN", "program": "dft", "energy_above_hull_meV_per_atom": 0, "magnetic_order": "none"}, "notes_on_the_results": {"notes": ["By Löwdin's projections in the DFT code, Ir1's d orbitals hold 7.96 electrons, and dxy + dx²−y² − (dxz + dyz)/2 − dz² is −0.03, with z along the axis of Vzz; Ir2's d orbitals hold 7.99 electrons, and dxy + dx²−y² − (dxz + dyz)/2 − dz² is −0.01, with z along the axis of Vzz. These counts move charge from anions to cations, so they compare only between sites with like neighbours, and to about 0.03 electron. A positive imbalance makes Vzz more positive, but uneven p orbitals, which aren't counted, often outweigh it.", "The gradient at Ir1 and Ir2 is less sure than the known error says.", "At Ti1, Ti2, Ti3 and Ta, a coarser mesh of k-points may change the gradient by up to a quarter, or by 0.04 × 10²¹ V/m² where it is small.", "Where the asymmetry is near 1, Vzz's sign and axis say little."]}, "run_times": {"this_property": ["r²SCAN single point with electric field gradients (12 atoms, 1,080 k-points): 3.2 min on 4 vCPUs (Intel Xeon).", "r²SCAN single point with electric field gradients on a coarser k-mesh as a check (12 atoms, 480 k-points): 23 s on 4 vCPUs (Intel Xeon).", "r²SCAN single point (12 atoms, 480 k-points): 28 s on 4 vCPUs (AMD EPYC).", "Together these used 16 vCPU-minutes."]}}